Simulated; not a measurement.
{"formula": "Pd6AgGe", "space_group": "P4/mmm", "property": "orbital make-up of the electronic states", "method": {"name": "r²SCAN, with Löwdin's projections of the states", "program": "our DFT code", "known_error": "In our tests on 61 crystals, our DFT code and VASP agreed within 0.05 eV on a centre and 1 point on a share nine times in ten, but another choice of orbitals often changes a share by 10 to 60% of itself, and typically moves a centre by 0.1 eV, or by 0.3 for an early metal's d and 0.7 for a metal's p."}, "notes": ["Our DFT code projects the states on free atoms' orbitals, made orthogonal by Löwdin's method, and our own script averages over energy, so counts and shares are approximate.", "A shell's centre is the mean energy of the middle 80% of its filled states, over all its element's atoms, and its marks are the means around their 10% and 90% points. Its count includes its share of the bonds, so a formally empty shell has one too.", "Energies are from the Fermi level, and states are counted down to −12 eV, or −17 for Ge 4s and Ge 4p. A shell may have gaps between its marks, so its centre is a mean and needn't be a level. Weight in a distant band can pull a mark far out, and the centre too.", "Densities of states are of both spins, and are converged to about 5%, except beside narrow peaks and in dips. Those at the Fermi level are averaged over about 0.1 eV, so beside a steep edge they take in its tail.", "The rest of the states lies in shells that aren't named, such as most elements' outer s, or in no orbital, as between the atoms. Most metals' empty p shells aren't projected on, so their neighbours' counts and shares take in part of that weight."], "values": {"filled_shells": {"Pd 4d": {"electrons_per_atom": 9.3, "centre_eV": -2.58, "lower_mark_eV": -4.8, "upper_mark_eV": -0.7}, "Ag 4d": {"electrons_per_atom": 9.8, "centre_eV": -4.33, "lower_mark_eV": -5.3, "upper_mark_eV": -2.1}, "Ge 4s": {"electrons_per_atom": 1.5, "centre_eV": -9.01, "lower_mark_eV": -10.3, "upper_mark_eV": -1.7}, "Ge 4p": {"electrons_per_atom": 2.6, "centre_eV": -4.44, "lower_mark_eV": -5.9, "upper_mark_eV": -1.3}}, "states_at_the_fermi_level_per_eV_per_atom": 0.62, "mean_states_per_eV_per_atom_in_ranges_from_the_fermi_level": {"−1.5 to 0 eV": 1.49, "−0.3 to 0 eV": 0.99, "0 to 0.3 eV": 0.51, "0 to 1.5 eV": 0.34}, "shares_at_the_fermi_level_percent": {"Pd 4d": 75, "Ge 4p": 5, "Ge 4s": 3, "Ag 4d": 2, "the rest": 14}, "states_at_the_fermi_level_per_eV_per_atom_of_its_element": {"Pd 4d": 0.62, "Ag 4d": 0.12, "Ge 4s": 0.17, "Ge 4p": 0.25}}, "structure": {"cell": {"a": 4.089, "c": 7.24}, "sites": [["Pd", "1a", 0, 0, 0], ["Pd", "1b", 0, 0, 0.5], ["Pd", "4i", 0, 0.5, 0.2638], ["Ag", "1c", 0.5, 0.5, 0], ["Ge", "1d", 0.5, 0.5, 0.5]], "relaxed_in": "r²SCAN", "starting_structure": "a calculated one from the Alexandria database"}, "ground_state": {"method": "r²SCAN", "program": "our DFT code", "energy_above_hull_meV_per_atom": 73, "magnetic_order": "none"}, "notes_on_the_results": {"notes": ["Within 1.5 eV of the Fermi level the density of states, per eV and atom and averaged over about 0.1 eV, is highest (2.54) at −1.30 eV. It stays above half of that from −2.08 to −0.68 eV, which reaches beyond those 1.5 eV. Within 1.5 eV of the Fermi level it is lowest (0.22) at +0.85 eV."]}, "run_times": {"this_property": ["Our DFT code, r²SCAN single point with density of states (8 atoms, 405 k-points, 2,304-point k-mesh for the density of states): 47 s on 4 vCPUs (AMD EPYC)."]}}